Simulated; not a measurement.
{"formula": "Zn3(PO4)2", "space_group": "P-1", "property": "spin–orbit splittings at the band edges", "method": {"name": "r²SCAN with spin–orbit coupling", "program": "dft", "known_error": "In our tests on 11 semiconductors with no atom heavier than tellurium, r²SCAN's split-off energies were typically 5% under the measured ones (in Carrier and Wei, arXiv:cond-mat/0403409), while its gaps are usually too narrow, and its spin splittings have had only one test against measurement (Sakano et al., arXiv:1205.3005)."}, "notes": ["The bands, and so the gap, were made self-consistent with spin–orbit coupling, with no atom moved.", "The crystal has an inversion, which with time reversal keeps every level twofold, so no band's spins are split.", "Coordinates of k are in the reciprocal axes of the conventional cell.", "The remaining notes are on the crystal's structure and ground state.", "The gap in r²SCAN is typically 20 to 30% too narrow, by our tests."], "caution": "The crystal's structure or ground state is in some doubt; see the notes after the results.", "structure": {"cell": {"a": 4.937, "b": 5.146, "c": 6.499, "alpha": 72.64, "beta": 86.34, "gamma": 67.51}, "sites": [["Zn", "1a", 0, 0, 0], ["Zn", "2i", 0.2859, 0.2448, 0.3113], ["P", "2i", 0.3524, 0.3654, 0.7749], ["O", "2i", 0.136, 0.6776, 0.669], ["O", "2i", 0.2364, 0.2274, 0.9902], ["O", "2i", 0.3462, 0.6261, 0.1797], ["O", "2i", 0.3944, 0.1626, 0.6311]], "relaxed_in": "r²SCAN", "starting_structure": "a calculated one from the Open Quantum Materials Database"}, "values": {"r²SCAN_gap_without_the_coupling_eV": 3.92, "r²SCAN_gap_with_the_coupling_eV": 3.92, "valence_top_at": "near k = (0.31, 0.12, 0.51)", "conduction_bottom_at": "Γ", "valence_spin_splitting_meV": 0, "valence_spin_splitting_coefficient_α_eV_Å": 0, "conduction_spin_splitting_meV": 0, "conduction_spin_splitting_coefficient_α_eV_Å": 0}, "ground_state": {"method": "r²SCAN", "program": "dft", "energy_above_hull_meV_per_atom": 14, "magnetic_order": "none"}, "notes_on_the_results": {"notes": ["Without the coupling, neither edge is a threefold level that lies clear of the other bands, so no split-off energy is given.", "The remaining notes are on the crystal's structure and ground state.", "The crystal lies 14 meV per atom above another structure of this formula, a measured one (COD 1534346) in space group C2/c."]}, "run_times": {"this_property": ["r²SCAN+SOC single point with band energies (13 atoms, 75 k-points, with a search for the band edges over many further k-points): 11 s on 16 vCPUs (AMD EPYC)."]}}